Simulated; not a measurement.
{"formula": "Ba5MgAg2", "space_group": "I4/mcm", "property": "magnetic moments under pressure", "method": {"name": "r²SCAN, from cells of slightly less and more volume with the shape and atoms relaxed, at 0 K", "program": "dft", "known_error": "In our tests of r²SCAN on three strongly magnetic metals, the net moment's fall with pressure was within 12% of the measured one in two of them, but three times too small in YFe₂, and in 29 crystals whose d ln m/d ln V was 1 or more, another meta-GGA found no magnetic order in half, and typically differed by a factor of two in the rest."}, "notes": ["The remaining notes are on the crystal's structure and ground state.", "r²SCAN can give a metal moments that are too large, or that the real one lacks, and can choose the wrong order."], "values": {"log_moment_slope_with_log_volume": -0.12, "hydrostatic_bulk_modulus_GPa": 16.1}, "structure": {"cell": {"a": 9.181, "c": 16.846}, "sites": [["Ba", "4c", 0, 0, 0], ["Ba", "16l", 0.1676, 0.6676, 0.1384], ["Mg", "4a", 0, 0, 0.25], ["Ag", "8h", 0.3838, 0.8838, 0]], "relaxed_in": "r²SCAN", "starting_structure": "a calculated one from the Alexandria database"}, "ground_state": {"method": "r²SCAN", "program": "dft", "energy_above_hull_meV_per_atom": 2, "magnetic_order": "ferrimagnetic", "kind_of_order_is_decided_in_this_method": false}, "notes_on_the_results": {"notes": ["With 2% less and more volume (steps of 0.02 in ln V), and the shape and atoms relaxed, in the same magnetic order, the pressure changes by +0.33 and −0.31 GPa, which is a bulk modulus of 16.1 GPa. Each 1% of volume changes a by 0.30% and c by 0.41%.", "The integral of the spin density's size, which is 0.17 μB per atom, changes by +0.20% when squeezed and by −0.29% when stretched, so d ln m/d ln V is −0.12. The net moment changes by −0.005 and +0.005 μB per formula unit."]}, "run_times": {"this_property": ["r²SCAN relaxation in a fixed cell, 5 runs (16 atoms, 147 k-points, spin-polarised): from 28 s (1 step) to 2.3 min (3 steps) on 16 vCPUs, summing to 6.0 min."]}}